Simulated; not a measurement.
{"fragment": "AlH(CH3)2", "formula": "AlC2H7", "covered_by": "iPr-amd*, 2 in the cell, or 1.2 a nm²", "abbreviations": {"iPr-amd": "N,N'-diisopropylacetamidinate, C8H17N2"}, "face": "NiAl(110)", "about": "Part of a network of reactions for the thermal atomic layer deposition of NiAl on itself. The slab was cut from the crystal at rev-vdW-DF2's lattice (a = 2.881 Å), and is 6.2 Å thick, with its lowest 50% of atoms held and Al and Ni outermost. In rev-vdW-DF2 it had the lowest surface energy of 8 endings of 5 low-index faces that aren't polar, each in its smallest cell, at chemical potentials midway between those of the film's equilibria with its two neighbouring solids. In rev-vdW-DF2's tests of this slab with Cl, CO and an adatom, a finer k-mesh than the energies' moved an energy of adsorption by up to 0.02 eV (1.2%), a wider cell (where the site was the same) by 0.01 eV (1.1%), and more held layers by 0.04 eV (2.9%), where the percentages are of those energies' mean size.", "method": "Plane-wave PAW DFT in our DFT code. rev-vdW-DF2 made the structures and vibrations, from starts that learned potentials proposed, and r²SCAN+rVV10, optB88-vdW and RPBE are single points on those structures. optB88-vdW is close kin to rev-vdW-DF2, so their agreement shows little. RPBE has no dispersion, so it binds large fragments too weakly, to the slab and to each other. A star marks what is adsorbed. Energies are electronic, with no zero-point energy unless they say so. PET-MAD ran with D3 dispersion. The slab is Al56Ni56, with its lowest 56 atoms held, in a cell of 1.64 nm² by 25 Å, with a dipole correction. Its k-mesh is 2×2 shifted for structures and 3×3 for energies, which are extrapolated from a Gaussian smearing of 0.2 eV. Each energy had a search for lower electronic states. rev-vdW-DF2's also tested for a magnet, and the other methods have spin only where it found one. In a bond or a structure the slab's atoms are marked (s) and the layer's (l), and z is from the slab's highest atom under the layer alone. Atoms count as bonded within 1.22 times the sum of their covalent radii plus 0.1 Å, and hollows of different stacking aren't told apart. Wavenumbers are with the slab held still, so by the reduced mass the stretch of a bond to one of its atoms is too low, by up to about half where that atom is much the lighter. The layer is held still too, so the stretch of a heavy atom's bond to one of its light atoms can be several times too low. The layer's copies are spectators, and whatever the equation names is added to them. Every structure has that same count, which stay whole on the slab but are arranged anew, and its energy is taken against the layer alone, as its own search arranged it, which needn't be the lowest way. What is added can squeeze the spectators into the rest of a small cell, which can cost more than on a wide face at this coverage. Only a metal atom that is added, bare or in a complex, may bond to spectators, and not if one of its ligands is their like. Any other bond to one counts as another species, and so as another step. Whether such a layer would form, or last at a process's temperature, isn't tested here.", "the_layer_alone_in_rev-vdW-DF2": {"copies_by_their_bonds": {"N to 1 Al (×2)": 2}}, "known_errors": ["Against 9 binding energies of H, O and small molecules on Ru, Rh and Ir, derived from measurements, the mean absolute error was 0.33 eV (29% of the mean size) in rev-vdW-DF2, 0.49 (43%) in r²SCAN+rVV10, 0.33 (29%) in optB88-vdW and 0.29 (25%) in RPBE. In rev-vdW-DF2, all of them were too strong. RPBE's error is mostly that of NH₃ and two alkanes, which it binds too weakly or not at all. In rev-vdW-DF2, 7 differences between them of over 0.2 eV (0.61 on average) were 25% off, and 100% had the right sign. So rev-vdW-DF2 missed our pass mark (0.2 eV and 25%, with differences under 50% off and 85% right in sign). Trends between faces are barely tested. No measured case had a halogen, a precursor or a large ligand, or was on Mo or a compound.", "In all 26 whole reactions that were checked against tabulated enthalpies (of metal halides, carbonyls and RuO₄), all four methods put the way from the gaseous precursor to the film too far uphill, by a mean 1.6 to 1.9 eV a molecule (47% to 57% of the mean size). Their spread doesn't show this error, and how it's shared among the steps is unknown.", "That check is of clean faces. Among spectators only two values were checked, water's binding among O on Ru and CO's barrier to burning among O on Rh (with 0.44 of a layer, against the measured 0.5), and the mean absolute error was 0.18 eV (20% of the mean size) in rev-vdW-DF2, 0.33 (37%) in r²SCAN+rVV10, 0.18 (21%) in optB88-vdW and 0.27 (30%) in RPBE. These are too few for a pass.", "A lower arrangement may exist. A fragment that is no step's reactant has seldom had such a start.", "Of 161 random states and tops on covered faces, a search twice as long from another seed found one lower by over 0.1 eV for 29 (18%), by 1.12 eV at most, and only a higher one for 25. It found one for 1 of the 2 that had none.", "In 14 random cases with no spin in the narrower cells, VASP's r²SCAN+rVV10 gave the saddles' heights over their two ends within 0.008 eV of this program's on average (1.0% of their mean size), and 0.04 eV at worst."], "search": "The learned potential PET-MAD relaxed 56 starts, and then 32 changes to the lowest. The starts brought the free molecule down onto the layer or into a hole in it, or took its poses from the clean face, so a lower form may lie behind a barrier. Some were set aside, as it broke up (3 starts). Another learned potential relaxed the lowest again. DFT relaxed 5 of the proposed structures.", "reaction": "AlH(CH3)2(g) → AlH(CH3)2*", "its_energy_eV": {"covered": {"rev-vdW-DF2": -1.73, "r²SCAN+rVV10": -1.98, "optB88-vdW": -1.77, "RPBE": -0.62, "range": "1.36 eV, 89% of their mean size (0.25 eV without RPBE)", "signs": "agree"}, "clean": {"rev-vdW-DF2": -1.78, "r²SCAN+rVV10": -2.09, "optB88-vdW": -1.72, "RPBE": -1.06}}, "rise_from_the_clean_face_eV": {"rev-vdW-DF2": 0.05, "r²SCAN+rVV10": 0.11, "optB88-vdW": -0.04, "RPBE": 0.45, "range": "0.49 eV, 302% of their mean size (0.15 eV without RPBE)", "signs": "differ"}, "entrance": "PET-MAD pressed the molecule through the layer onto the slab and lifted it off in several ways, and DFT relaxed only the highest point of the lowest one or two, with the height of its centre held and springs that keep its bonds from stretching far, which can raise it. A point whose layer then moved by over 0.8 Å is passed over, so the easiest way in may be lower. It lay 5.8 Å from the slab, and at -0.19 eV against the free molecule in rev-vdW-DF2. So no clear barrier over the gas was seen, but the potential may hide one further in. The layer moved by up to 0.5 Å in that relaxation, so a point further in may lie higher.", "in_rev-vdW-DF2": {"bonded": "Al to 2 Al and 2 Ni; H to 1 Ni", "bonded_on_the_clean_face": "Al to 2 Al and 2 Ni; H to 1 Ni", "bonds_to_the_slab_Å": {"Al1–Ni(s)": [2.53, 2.55], "Al1–Al(s)": [2.94, 2.97], "H10–Ni(s)": [1.55]}, "own_bonds_Å": {"Al1–C2": 2.0, "Al1–C6": 2.0, "Al1–H10": 1.91}, "bader_charge_e": 0.12, "bader_charges_e": {"Al1": 2.05, "C2": -0.69, "C6": -0.69}, "work_function_eV": {"the_layer_alone": 3.48, "with_it": 3.62}, "wavenumbers_cm-1": "70 82 104 127 132 148 157 178 223 307 546 565 595 621 640 716 810 1153 1160 1384 1389 1393 1402 1637 2895 2901 2970 2974 2984 2991", "to_the_nearest_spectators_Å": ["H5–H(l) 2.27", "H9–H(l) 2.53"], "structure_Å": "Al1 0.00 0.00 1.79; C2 0.92 -1.33 2.96; H3 1.89 -0.93 3.30; H4 0.29 -1.48 3.86; H5 1.10 -2.32 2.51; C6 -0.77 1.44 2.95; H7 -1.58 0.99 3.56; H8 -1.17 2.34 2.47; H9 0.02 1.76 3.65; H10 -1.52 -1.01 1.23; Al(s) -1.20 1.68 -0.31; Al(s) 1.21 -1.75 -0.29; Ni(s) 1.13 0.74 -0.38; Ni(s) -1.20 -0.85 -0.27; H(l) 2.96 -3.07 3.57; H(l) 2.52 2.16 3.51"}, "notes": ["Some of the clean face's values are from a cell of another width."], "run_times": ["a search for a fragment's layers with the learned potential PET-MAD (274 atoms): 4,321 s on 16 vCPUs (AMD EPYC).", "anneals by molecular dynamics, and relaxations with a learned potential, and not DFT (166 atoms): 145 s on one shared H100.", "relaxations with a learned potential, and not DFT, 2 runs (166 to 176 atoms): 3 s each on one shared H100.", "rev-vdW-DF2 relaxation of a slab in our DFT code, 9 runs (166 to 176 atoms): 204 to 1,444 s each on 16 vCPUs (AMD EPYC, Intel Xeon).", "rev-vdW-DF2 single point on a slab in our DFT code, with a search for lower electronic states, 7 runs (166 to 176 atoms): 44 to 1,193 s each on 16 vCPUs (AMD EPYC, Intel Xeon).", "a search for a fragment's poses with the learned potential PET-MAD (122 atoms): 1,419 s on 16 vCPUs (AMD EPYC).", "a search for a fragment's poses among spectators with the learned potential PET-MAD (176 atoms): 1,709 s on 16 vCPUs (AMD EPYC).", "r²SCAN+rVV10 single point on a slab in our DFT code, with a search for lower electronic states, 4 runs (166 to 176 atoms): 348 to 1,038 s each on 16 vCPUs (AMD EPYC, Intel Xeon).", "optB88-vdW single point on a slab in our DFT code, with a search for lower electronic states, 4 runs (166 to 176 atoms): 57 to 148 s each on 16 vCPUs (AMD EPYC).", "RPBE single point on a slab in our DFT code, with a search for lower electronic states, 4 runs (166 to 176 atoms): 65 to 188 s each on 16 vCPUs (AMD EPYC, Intel Xeon).", "rev-vdW-DF2 force constants of an adsorbate by finite differences in our DFT code, 2 runs (176 atoms): 2,744 to 2,803 s each on 16 vCPUs (Intel Xeon).", "rev-vdW-DF2 relaxation with a molecule's height held in our DFT code, with the learned potential PET-MAD choosing the steps, 2 runs (176 atoms): 536 to 617 s each on 16 vCPUs (Intel Xeon)."]}